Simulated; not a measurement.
{"material": "amorphous SiO₂", "defect": "interstitial Co", "method": "These results are calculated by density functional theory, in the hybrid HSE06 unless a key names another functional. The film is modelled by 6 periodic cells, with no surface, which were chosen from 12 for a low energy, a wide gap and few dangling bonds. First the learned potential PET-MAD-S 1.6 quenched them from the melt at about 80 K/ps, with springs to keep hot anions from pairing. r²SCAN then aged each by keeping whichever of over 100 local disturbances lowered it, and r²SCAN+rVV10 relaxed it to zero stress. Plain r²SCAN then relaxed its atoms once more. Each site is a random hollow of a cell. The film only relaxes about the defect, and isn't melted or annealed with it, so an impurity that was there during growth may be bonded otherwise. The search can move the defect by a bond or more, and to another place at each charge. Our plane-wave PAW DFT code relaxed each charge at fixed volume and spin, first in r²SCAN (500 eV) from distorted starts and from the neighbouring charges' structures, and then in HSE06 (450 eV) from the best of those, at the k-point (¼, ¼, ¼), with Γ too for the band edges. Spin–orbit coupling and zero-point motion are left out. Charged cells have Kumagai and Oba's correction, and vertical levels that of Gake et al., both in our own code, with the film's dielectric constants from perturbation theory in r²SCAN, at Γ in one to three of its cells.", "known_error": "In our tests, mostly on vacancies, H and main-group guests in oxides and nitrides, a site's thermodynamic level in HSE06 moved by 0.05 eV in VASP at the same structures (root mean square), by 0.2 in a cell four times as large, and by 0.2 with 60% more starts, which moved a mean of six sites by 0.1. Most hardly moved, and a few by 1 eV or more. Those starts moved HSE06's vertical levels by 0.4 eV, and formation energies in both HSE06 and r²SCAN by 0.2, apart from two sites in Si₃N₄. Where we compared them, HSE06's gaps of such cells lay from about 1.5 eV under measured ones (SiO₂ and AlN) to about 1 over (Nb₂O₅), so whether a level near an edge is in a real film's gap isn't settled.", "check_against_measurements": "In HSE06, eleven vertical levels in amorphous oxides were 0.9 eV from measured absorption, photoemission and detrapping energies (root mean square), which misses our bar of 0.6, though an absorption also has the attraction that these leave out. The error in a change was 1.2 eV, against 2.1 for predicting none. HSE06's thermodynamic levels in two silicate glasses failed against redox potentials in melts: under 80% of pairs were in order, and changes were worse than predicting none. A melt compensates each charge and these cells don't, and the errors follow the defect's charge, by about 1 eV for each unit.", "warnings": ["Some of these results are doubtful; see the notes after them."], "definitions": "A level is the Fermi level at which two relaxed charges are equal in energy, whatever barrier lies between them. A vertical level keeps the atoms of its first charge, and has no attraction between electron and hole. Each method's edges are its own highest filled and lowest empty levels of the same cell with nothing added. They can be tail states, and they and the film's own traps can lie on the miscoordinated atoms that a fast quench leaves. U is the level at which a charge gains an electron less that at which it loses one. It is given only at sites where every carrier is on or beside the defect, and the spin on the Co changes in both steps with no bond between anions made or broken, so its mean needn't be the difference of the mean levels. A carrier counts as spread if under about half of it lies in a sphere of 15 atoms' volume. So small a cell can't hold a shallow, hydrogen-like state. A state with no unpaired electron is spin-restricted. Each method has its own state of each charge, which is the lowest that it found, except that one with a spread carrier has to be 0.7 eV lower to count, and one with a carrier trapped elsewhere 0.5 eV. Charges that weren't tried can be lower, as the film itself can trap further carriers. A bond is any contact within 0.45 Å of the covalent radii's sum that no third atom bridges at over 80°. Formation energies have the Fermi level at the method's own valence edge, and exchange atoms with fcc Co. They leave out what the glass itself gained, where undoing the defect shows a gain. If the Co held all the change, its formal valence would be the charge. An atom's spin or share is that in its Voronoi cell.", "charges_tried": ["+2", "+1", "0"], "charges_left_out_as_too_large_for_the_cell": ["+4", "+3"], "site": "4 of 6", "place_angstrom": [5.94, 3.9, 12.03], "the_host_cells_atoms_by_number_of_bonds_in_r2scan": {"O": {"2": 72}, "Si": {"4": 36}}, "structure_before_relaxing_made_from_the_r2scan_host": {"lattice_angstrom": [[11.41, 0.223, 0.147], [0.223, 12.046, -0.093], [0.147, -0.094, 12.041]], "positions_angstrom": {"O1": [6.45, 6.72, 9.76], "O2": [2.23, 5.91, 9.3], "O3": [4.02, 2.93, 5.45], "O4": [10.4, 8.56, 7.47], "O5": [5.74, 7.65, 3.22], "O6": [7.11, 5.96, 4.76], "O7": [0.32, 7.21, 5.34], "O8": [8.82, 6.35, 10.98], "O9": [1.37, 2.46, 5.57], "O10": [2.19, 7.84, 0.59], "O11": [10.82, 7.59, 9.81], "O12": [8.54, 3.82, 3.38], "O13": [9.56, 9.75, 0.67], "O14": [0.62, 6.13, 2.06], "O15": [2.11, 3.49, 10.1], "O16": [2.99, 0.72, 0.73], "O17": [9.32, 1.79, 11.4], "O18": [7.53, 3.39, 10.34], "O19": [2.1, 5.39, -0.1], "O20": [8.38, 8.29, 9.2], "O21": [4.98, 0.57, 4.84], "O22": [0.73, 9.84, 1.33], "O23": [10.17, 10.09, 9.67], "O24": [11.16, 5.97, 7.54], "O25": [3.62, 11.52, 2.97], "O26": [10.0, 3.88, 6.52], "O27": [7.49, 8.54, 4.92], "O28": [10.43, 8.42, 2.69], "O29": [8.2, 3.86, 0.78], "O30": [3.13, 5.92, 2.19], "O31": [2.86, -0.24, 10.22], "O32": [2.95, 11.1, 7.57], "O33": [11.42, 5.29, 10.76], "O34": [10.65, 7.32, 0.34], "O35": [8.27, 2.16, 5.46], "O36": [7.47, 8.48, 11.68], "O37": [3.11, 10.21, 0.08], "O38": [9.35, 5.94, 2.15], "O39": [6.85, 1.59, 12.06], "O40": [8.44, 2.44, 8.03], "O41": [0.8, 11.22, 8.96], "O42": [5.89, 10.27, 3.75], "O43": [2.76, 7.3, 4.4], "O44": [5.35, 11.64, 11.32], "O45": [9.19, 6.81, 5.99], "O46": [11.1, 11.71, 11.49], "O47": [2.26, 4.69, 4.49], "O48": [6.73, 4.58, 8.16], "O49": [2.59, 4.38, 7.09], "O50": [1.54, 11.88, 5.49], "O51": [7.61, 9.15, 2.22], "O52": [5.39, 0.44, 1.81], "O53": [3.8, 2.08, 2.99], "O54": [6.28, 2.6, 3.87], "O55": [11.81, 1.99, 10.95], "O56": [10.29, 11.2, 2.79], "O57": [11.46, 3.49, 8.66], "O58": [3.84, 10.42, 5.31], "O59": [6.74, 5.4, 2.25], "O60": [1.11, 9.35, 10.81], "O61": [11.14, 1.33, 4.03], "O62": [2.44, 7.03, 6.97], "O63": [10.72, 1.42, 1.46], "O64": [1.68, 9.3, 5.96], "O65": [4.7, 5.42, 4.09], "O66": [1.8, 1.4, 8.53], "O67": [9.22, 4.8, 8.84], "O68": [4.54, 5.96, 8.07], "O69": [8.6, 1.27, 3.06], "O70": [7.46, 11.13, 0.4], "O71": [6.77, 7.05, 7.12], "O72": [10.57, 1.37, 6.57], "Si73": [7.89, 2.45, 3.93], "Si74": [8.23, 4.77, 2.11], "Si75": [3.82, 0.72, 2.11], "Si76": [6.12, 0.23, 0.39], "Si77": [1.97, 6.35, 1.17], "Si78": [8.0, 2.65, 11.69], "Si79": [2.95, 5.78, 7.85], "Si80": [3.76, 11.54, 11.54], "Si81": [0.41, 1.15, 5.37], "Si82": [2.25, 11.88, 8.77], "Si83": [7.95, 3.77, 8.85], "Si84": [1.83, 7.72, 5.65], "Si85": [2.46, 10.69, 6.08], "Si86": [10.61, 7.2, 6.61], "Si87": [1.05, 2.46, 9.49], "Si88": [10.56, 6.99, 1.92], "Si89": [4.66, 11.19, 4.19], "Si90": [10.52, 4.55, 7.9], "Si91": [2.54, 3.59, 5.66], "Si92": [7.95, 9.63, 0.71], "Si93": [9.93, 8.66, 9.0], "Si94": [10.43, 6.55, 10.97], "Si95": [10.15, 0.79, 2.86], "Si96": [11.5, 10.68, 10.33], "Si97": [10.6, 9.87, 1.92], "Si98": [6.05, 6.09, 3.54], "Si99": [10.74, 1.23, 11.89], "Si100": [1.75, 9.32, 0.18], "Si101": [3.17, 5.84, 3.8], "Si102": [6.7, 8.92, 3.54], "Si103": [7.73, 7.46, 10.43], "Si104": [1.66, 4.98, 10.49], "Si105": [4.8, 2.09, 4.31], "Si106": [9.32, 2.41, 6.65], "Si107": [7.63, 7.13, 5.74], "Si108": [6.13, 6.09, 8.27], "Co109": [5.94, 3.9, 12.03]}}, "gap_in_hse06_ev": 7.47, "gap_in_r2scan_ev": 6.37, "levels": [{"charges": "+2/+1", "above_valence_edge_in_hse06_ev": 2.13, "below_conduction_edge_in_hse06_ev": 5.34, "above_valence_edge_in_r2scan_ev": 1.15}, {"charges": "+1/0", "above_valence_edge_in_hse06_ev": 5.47, "below_conduction_edge_in_hse06_ev": 2.01, "above_valence_edge_in_r2scan_ev": 4.38}], "vertical_levels": [{"from_charge": "+2", "to_charge": "+1", "above_valence_edge_in_hse06_ev": 3.14, "below_conduction_edge_in_hse06_ev": 4.33}, {"from_charge": "+1", "to_charge": "+2", "above_valence_edge_in_hse06_ev": 1.12, "below_conduction_edge_in_hse06_ev": 6.36}, {"from_charge": "+1", "to_charge": "0", "above_valence_edge_in_hse06_ev": 6.96, "below_conduction_edge_in_hse06_ev": 0.51}, {"from_charge": "0", "to_charge": "+1", "above_valence_edge_in_hse06_ev": 2.77, "below_conduction_edge_in_hse06_ev": 4.7}], "u_by_charge_in_hse06_ev": {"+1": 3.33}, "states_in_hse06": [{"charge": "+2", "unpaired_electrons": 3, "carriers": "on or beside the defect", "lowest_of_the_charges_tried_at_fermi_levels": "below 2.13 eV", "formation_energy_in_r2scan_ev": -1.37, "correction_included_in_hse06_ev": 2.07, "bonds_of_the_added_Co": "O at 1.95, O at 1.97, O at 2.06, O at 2.33 Å", "atoms_with_most_spin": [{"atom": "Co109", "spin": 2.8}], "other_minima": [{"uncorrected_energy_over_this_in_hse06_ev": 0.13, "unpaired_electrons": 3}], "unpaired_electrons_tried_in_either_method": [1, 3], "starts": {"HSE06": 3, "r²SCAN": 15}, "largest_force_ev_per_angstrom": 0.026, "relaxed_positions_of_atoms_that_moved_over_0.15_angstrom": {"O2": [2.32, 5.78, 9.36], "O15": [2.03, 3.39, 10.26], "O19": [2.14, 5.25, 0.0], "O31": [2.75, 0.11, 10.37], "O32": [3.03, 11.19, 7.69], "O57": [11.37, 3.63, 8.71], "O64": [1.78, 9.31, 6.14], "Si87": [0.88, 2.5, 9.44], "Co109": [2.32, 2.01, 11.63]}}, {"charge": "+1", "unpaired_electrons": 2, "carriers": "on or beside the defect", "lowest_of_the_charges_tried_at_fermi_levels": "above 2.13 eV and below 5.47 eV", "formation_energy_in_r2scan_ev": -0.23, "correction_included_in_hse06_ev": 0.58, "bonds_of_the_added_Co": "O at 2.00, O at 2.06, O at 2.26 Å", "atoms_with_most_spin": [{"atom": "Co109", "spin": 1.96}], "other_minima": [{"uncorrected_energy_over_this_in_hse06_ev": 0.1, "unpaired_electrons": 2}], "unpaired_electrons_tried_in_either_method": [0, 2, 4], "starts": {"HSE06": 5, "r²SCAN": 23}, "largest_force_ev_per_angstrom": 0.016, "relaxed_positions_of_atoms_that_moved_over_0.15_angstrom": {"Co109": [2.4, 2.32, 11.91]}}, {"charge": "0", "unpaired_electrons": 3, "carriers": "on or beside the defect", "lowest_of_the_charges_tried_at_fermi_levels": "above 5.47 eV", "formation_energy_in_r2scan_ev": 4.15, "bonds_of_the_added_Co": "O at 2.21, O at 2.25, O at 2.26, Si at 2.32 Å", "atoms_with_most_spin": [{"atom": "Co109", "spin": 2.61}], "other_minima": [{"uncorrected_energy_over_this_in_hse06_ev": 0.14, "unpaired_electrons": 3}, {"uncorrected_energy_over_this_in_hse06_ev": 0.18, "unpaired_electrons": 3}, {"uncorrected_energy_over_this_in_hse06_ev": 0.48, "unpaired_electrons": 1}], "unpaired_electrons_tried_in_either_method": [1, 3], "starts": {"HSE06": 6, "r²SCAN": 24}, "largest_force_ev_per_angstrom": 0.014, "relaxed_positions_of_atoms_that_moved_over_0.15_angstrom": {"O2": [2.27, 5.78, 9.25], "O15": [2.02, 3.38, 10.24], "O16": [3.06, 0.86, 0.57], "O17": [9.53, 1.97, 11.43], "O20": [8.39, 8.43, 9.27], "O25": [3.6, 11.58, 2.78], "O27": [7.35, 8.6, 4.95], "O31": [3.01, -0.16, 10.11], "O32": [3.09, 11.11, 7.48], "O35": [8.16, 2.19, 5.59], "O38": [9.41, 5.83, 2.23], "O39": [7.03, 1.49, 11.96], "O41": [0.96, 11.2, 8.91], "O42": [5.79, 10.26, 3.58], "O45": [9.15, 6.95, 5.94], "O46": [11.27, 11.78, 11.51], "O52": [5.42, 0.57, 1.73], "O55": [11.74, 1.77, 10.44], "O56": [10.25, 11.02, 2.98], "O57": [11.69, 3.65, 8.43], "O58": [3.73, 10.42, 5.11], "O61": [11.04, 1.24, 4.09], "O63": [10.37, 1.18, 1.57], "O66": [2.0, 1.44, 8.33], "O67": [9.34, 4.74, 8.91], "O69": [8.45, 1.06, 3.31], "Si82": [2.37, 11.92, 8.66], "Si87": [1.09, 2.44, 9.23], "Si89": [4.58, 11.19, 4.02], "Si95": [9.99, 0.61, 3.0], "Si99": [10.93, 1.33, 12.0], "Co109": [1.56, 2.21, 12.05]}}], "notes_on_the_results": {"warnings": ["HSE06 often shares a hole between two O in silica, as at five of our six sites of Al there, where spin resonance finds it on one."]}}